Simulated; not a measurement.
{"material": "amorphous Ge₀.₉Ti₀.₁O₂ on monolayer WS₂", "family": "amorphous insulators on monolayer channels", "design": {"channel": "WS2", "host": "Ge", "guest": "Ti", "share": 0.1, "nitrogen": 0}, "what": "one cell of amorphous Ge₀.₉Ti₀.₁O₂", "formula": "Ti4Ge34O76", "method": "Quenched from the melt with the learned potential PET-MAD, which also gave the vibrations, and relaxed with its cell in r²SCAN (our DFT code). The gap with vibrations is from one snapshot, so its difference from the gap at rest is noisy. A gap is at Γ. It passes over one filled level for every 20 anions, and up to as many empty ones that are spread over fewer than ten atoms. The optical permittivity is from r²SCAN in VASP.", "check_against_measurements": {"summary": "This method failed its check, against 20 barriers for holes by photoemission on MoS₂ and WS₂ of one or more layers. A change of insulator was 1.31 eV off (root mean square), where 0.5 was allowed and predicting no change gives 1.28. The values were 1.0 eV off, and the worst, one each of TiO₂ and ZnO, 2.5 eV. Three changes of channel on silica were 0.95 eV off, against 0.57. Six conduction edges by internal photoemission were from 0.4 eV too low to 1.4 eV too high. These figures are from before hydrogen was tethered to the anions in the melt. The channel's gap, which the barrier for electrons subtracts, is unchecked, as are the density, the permittivity and the bonds.", "properties": {}}, "caveats": ["By our own rule, a cell is partly crystallised if its cations' strongest Bragg peak is over half a perfect crystal's. Glassy ones have 0.15 to 0.4 of it, and some lie between.", "The hybrid's gaps of these glasses can miss those of real films by about 2 eV either way. Silica's is 9.9 eV against a measured 8.9 (Afanas'ev and Stesmans, 2000)."], "quench_ps": 15.0, "partly_crystallised": false, "density_g_cm3": 3.651, "optical_permittivity_zz": 2.749, "gap_ev": {"r2scan": 3.658, "hse06": 4.863, "dielectric_dependent_pbe0": 6.816, "dielectric_dependent_pbe0_with_vibrations": 6.322}, "cations": {"Ge": {"anions_around": 4.118, "median_bond_angstrom": 1.752}, "Ti": {"anions_around": 4.75, "median_bond_angstrom": 1.844}}, "largest_force_left_ev_angstrom": 0.037, "structure_from_learned_potential": {"lattice_angstrom": [[12.152, 0.0, 0.0], [0.0, 12.152, 0.0], [0.0, 0.0, 12.152]], "sites_fractional": [["Ti", 0.3875, 0.9137, 0.7171], ["Ge", 0.6367, 0.789, 0.0693], ["Ge", 0.0288, 0.2261, 0.7794], ["Ge", 0.7753, 0.2749, 0.6633], ["Ge", 0.1482, 0.0294, 0.4558], ["O", 0.334, 0.9956, 0.0428], ["O", 0.8757, 0.2061, 0.7613], ["O", 0.6977, 0.049, 0.8216], ["Ge", 0.873, 0.3265, 0.1624], ["O", 0.0723, 0.5982, 0.7142], ["O", 0.1481, 0.1291, 0.0515], ["O", 0.3459, 0.49, 0.1827], ["Ge", 0.588, 0.6139, 0.6623], ["O", 0.1242, 0.9195, 0.9619], ["O", 0.391, 0.8059, 0.8238], ["O", 0.2705, 0.0263, 0.3803], ["O", 0.6663, 0.9302, 0.5441], ["O", 0.3563, 0.6966, 0.2842], ["O", 0.9668, 0.5396, 0.2996], ["Ge", 0.3477, 0.7016, 0.9153], ["O", 0.4471, 0.8906, 0.2145], ["Ge", 0.788, 0.9701, 0.2012], ["Ge", 0.7374, 0.1933, 0.3149], ["Ge", 0.192, 0.9945, 0.0627], ["O", 0.3964, 0.2599, 0.2212], ["O", 0.723, 0.3818, 0.7359], ["O", 0.135, 0.6079, 0.1528], ["O", 0.0561, 0.8272, 0.767], ["O", 0.053, 0.2893, 0.9037], ["Ge", 0.4492, 0.4454, 0.927], ["O", 0.0118, 0.4946, 0.5236], ["Ge", 0.0347, 0.9418, 0.2586], ["Ge", 0.7162, 0.3634, 0.9741], ["O", 0.8924, 0.938, 0.5198], ["O", 0.1187, 0.9009, 0.5202], ["O", 0.4884, 0.9432, 0.4308], ["O", 0.277, 0.2214, 0.7349], ["Ti", 0.08, 0.2586, 0.0511], ["O", 0.0459, 0.0498, 0.3555], ["Ti", 0.2605, 0.5928, 0.2399], ["O", 0.7457, 0.3716, 0.1152], ["Ge", 0.2232, 0.0961, 0.6843], ["O", 0.741, 0.2219, 0.9532], ["Ge", 0.5587, 0.8345, 0.5116], ["Ge", 0.7875, 0.5181, 0.7884], ["O", 0.5172, 0.9861, 0.7189], ["O", 0.7666, 0.1152, 0.4315], ["O", 0.5804, 0.5048, 0.5655], ["O", 0.5769, 0.7102, 0.1745], ["Ge", 0.4515, 0.4596, 0.52], ["Ge", 0.3636, 0.6795, 0.614], ["O", 0.453, 0.4102, 0.3855], ["O", 0.0908, 0.0996, 0.7636], ["O", 0.5315, 0.8599, 0.9989], ["O", 0.8515, 0.528, 0.6548], ["O", 0.4456, 0.1729, 0.4352], ["Ge", 0.8066, 0.1249, 0.873], ["O", 0.9175, 0.045, 0.9049], ["O", 0.7112, 0.7003, 0.9862], ["O", 0.3425, 0.0328, 0.5949], ["O", 0.7288, 0.895, 0.0981], ["O", 0.6284, 0.7353, 0.6011], ["O", 0.2143, 0.6642, 0.8731], ["O", 0.9603, 0.7149, 0.5353], ["O", 0.9063, 0.6409, 0.0912], ["O", 0.1482, 0.1282, 0.5592], ["O", 0.946, 0.2162, 0.1056], ["O", 0.3722, 0.3514, 0.0041], ["Ge", 0.4018, 0.2911, 0.7232], ["Ge", 0.0644, 0.4774, 0.3835], ["Ge", 0.4763, 0.2749, 0.3404], ["O", 0.6798, 0.1717, 0.6342], ["O", 0.3589, 0.5744, 0.5158], ["O", 0.9285, 0.9712, 0.1686], ["O", 0.6172, 0.269, 0.3159], ["O", 0.4504, 0.6238, 0.7133], ["O", 0.4275, 0.5861, 0.9492], ["Ge", 0.8537, 0.6929, 0.9657], ["Ge", 0.9928, 0.3428, 0.5455], ["Ge", 0.7677, 0.973, 0.4557], ["Ti", 0.0038, 0.9159, 0.8811], ["O", 0.1837, 0.3326, 0.1347], ["O", 0.7611, 0.9057, 0.3275], ["O", 0.0523, 0.3225, 0.673], ["O", 0.9806, 0.4188, 0.1183], ["O", 0.0581, 0.3334, 0.416], ["O", 0.7363, 0.1046, 0.2001], ["O", 0.1934, 0.5282, 0.3611], ["O", 0.405, 0.4149, 0.7946], ["O", 0.8149, 0.4475, 0.9143], ["O", 0.4235, 0.8129, 0.5868], ["Ge", 0.1442, 0.7148, 0.7586], ["Ge", 0.0006, 0.5586, 0.1571], ["Ge", 0.9925, 0.8431, 0.4804], ["Ge", 0.4106, 0.8793, 0.0755], ["O", 0.268, 0.9849, 0.7697], ["O", 0.5078, 0.2088, 0.7777], ["O", 0.2387, 0.7384, 0.6508], ["O", 0.9167, 0.8213, 0.9501], ["O", 0.1576, 0.9286, 0.1865], ["O", 0.6604, 0.5861, 0.7807], ["O", 0.5853, 0.4117, 0.9531], ["Ge", 0.3252, 0.3541, 0.1389], ["Ge", 0.3916, 0.042, 0.4574], ["O", 0.8572, 0.2982, 0.5466], ["O", 0.0046, 0.8228, 0.3366], ["Ge", 0.9667, 0.6022, 0.6203], ["O", 0.5561, 0.7448, 0.3964], ["Ge", 0.5963, 0.1039, 0.7343], ["Ge", 0.4848, 0.7636, 0.2746], ["O", 0.3297, 0.7623, 0.0461], ["O", 0.4093, 0.3401, 0.5886], ["O", 0.8759, 0.6304, 0.8396], ["O", 0.8442, 0.2911, 0.2991]]}, "structure_after_r2scan": {"lattice_angstrom": [[12.035, 0.26, -0.07], [0.26, 11.624, 0.716], [-0.07, 0.716, 12.655]], "sites_fractional": [["Ti", 0.4043, 0.8888, 0.7176], ["Ge", 0.6443, 0.8139, 0.0748], ["Ge", 0.006, 0.201, 0.7815], ["Ge", 0.7435, 0.2986, 0.6489], ["Ge", 0.1627, 0.0228, 0.4521], ["O", 0.3123, 0.9945, 0.0342], ["O", 0.8441, 0.2268, 0.7519], ["O", 0.6977, 0.0444, 0.8258], ["Ge", 0.8599, 0.3625, 0.1534], ["O", 0.1177, 0.6018, 0.6983], ["O", 0.1095, 0.1085, 0.0508], ["O", 0.325, 0.4783, 0.1718], ["Ge", 0.6214, 0.5518, 0.6627], ["O", 0.1172, 0.9007, 0.9592], ["O", 0.4264, 0.7826, 0.8361], ["O", 0.2905, 0.0176, 0.3899], ["O", 0.6964, 0.8882, 0.5427], ["O", 0.3738, 0.6717, 0.2791], ["O", 0.9623, 0.5808, 0.312], ["Ge", 0.3581, 0.6897, 0.9292], ["O", 0.4366, 0.8881, 0.2092], ["Ge", 0.7823, 0.9908, 0.2042], ["Ge", 0.7141, 0.2151, 0.3019], ["Ge", 0.1726, 0.9728, 0.0593], ["O", 0.3592, 0.2491, 0.2508], ["O", 0.702, 0.4157, 0.7107], ["O", 0.1344, 0.6284, 0.1685], ["O", 0.0677, 0.8257, 0.7591], ["O", 0.0546, 0.2811, 0.8782], ["Ge", 0.4443, 0.4156, 0.927], ["O", 0.0119, 0.5014, 0.5309], ["Ge", 0.0361, 0.9489, 0.2627], ["Ge", 0.7113, 0.3544, 0.9642], ["O", 0.9016, 0.9676, 0.4972], ["O", 0.1262, 0.8859, 0.5179], ["O", 0.515, 0.9398, 0.4383], ["O", 0.2618, 0.1934, 0.737], ["Ti", 0.072, 0.2569, 0.024], ["O", 0.0709, 0.0564, 0.3426], ["Ti", 0.2633, 0.5835, 0.2453], ["O", 0.7266, 0.3878, 0.094], ["Ge", 0.2208, 0.073, 0.6775], ["O", 0.7372, 0.2043, 0.9649], ["Ge", 0.5843, 0.8029, 0.5084], ["Ge", 0.8166, 0.5487, 0.8161], ["O", 0.5279, 0.9744, 0.7166], ["O", 0.7322, 0.1272, 0.4237], ["O", 0.5761, 0.4617, 0.5551], ["O", 0.5944, 0.7193, 0.1796], ["Ge", 0.4385, 0.4514, 0.521], ["Ge", 0.3958, 0.6611, 0.629], ["O", 0.4186, 0.4147, 0.3921], ["O", 0.0807, 0.0703, 0.7532], ["O", 0.5329, 0.8933, 0.006], ["O", 0.8974, 0.5231, 0.7041], ["O", 0.4547, 0.1735, 0.4527], ["Ge", 0.7965, 0.1317, 0.8679], ["O", 0.9366, 0.0846, 0.8817], ["O", 0.7166, 0.731, 0.9902], ["O", 0.3497, 0.0135, 0.597], ["O", 0.7374, 0.918, 0.1019], ["O", 0.6524, 0.6724, 0.5738], ["O", 0.2223, 0.6667, 0.8848], ["O", 0.9453, 0.7275, 0.5577], ["O", 0.9243, 0.7225, 0.0974], ["O", 0.1503, 0.1141, 0.5523], ["O", 0.9399, 0.264, 0.0898], ["O", 0.4168, 0.3185, 0.039], ["Ge", 0.3755, 0.2805, 0.7352], ["Ge", 0.0572, 0.4932, 0.392], ["Ge", 0.4556, 0.282, 0.3467], ["O", 0.6575, 0.1848, 0.6328], ["O", 0.3599, 0.5852, 0.5247], ["O", 0.9247, 0.0041, 0.1816], ["O", 0.5895, 0.2964, 0.296], ["O", 0.481, 0.5686, 0.7156], ["O", 0.4245, 0.5551, 0.9607], ["Ge", 0.8594, 0.7383, 0.9701], ["Ge", 0.9722, 0.3439, 0.5464], ["Ge", 0.7631, 0.9779, 0.4484], ["Ti", 0.0237, 0.931, 0.8502], ["O", 0.1843, 0.3261, 0.0869], ["O", 0.7573, 0.9149, 0.3283], ["O", 0.0387, 0.2902, 0.662], ["O", 0.9469, 0.4792, 0.1307], ["O", 0.0309, 0.3436, 0.42], ["O", 0.7161, 0.128, 0.1974], ["O", 0.1936, 0.519, 0.3682], ["O", 0.3566, 0.3833, 0.8245], ["O", 0.8238, 0.417, 0.8983], ["O", 0.4645, 0.7941, 0.6007], ["Ge", 0.1701, 0.7166, 0.7588], ["Ge", 0.9926, 0.6065, 0.1737], ["Ge", 0.9922, 0.8498, 0.4829], ["Ge", 0.4081, 0.8817, 0.074], ["O", 0.272, 0.9508, 0.7652], ["O", 0.4951, 0.1986, 0.7855], ["O", 0.2861, 0.7469, 0.6768], ["O", 0.8963, 0.8689, 0.9016], ["O", 0.1453, 0.9027, 0.185], ["O", 0.6879, 0.6086, 0.7776], ["O", 0.5849, 0.3942, 0.9027], ["Ge", 0.3185, 0.3392, 0.1352], ["Ge", 0.409, 0.0321, 0.4684], ["O", 0.8302, 0.3268, 0.5392], ["O", 0.0019, 0.8255, 0.3483], ["Ge", 0.9928, 0.6008, 0.6306], ["O", 0.5582, 0.7311, 0.3943], ["Ge", 0.5893, 0.1004, 0.7369], ["Ge", 0.4924, 0.7546, 0.2731], ["O", 0.3468, 0.7514, 0.0492], ["O", 0.3739, 0.3444, 0.6047], ["O", 0.8999, 0.6352, 0.8875], ["O", 0.8257, 0.3091, 0.2837]]}, "run_times": ["r²SCAN and HSE06 on the channel in our DFT code, 2 runs (3 to 12 atoms): 22 to 28 s each on 16 vCPUs (AMD EPYC, Intel Xeon).", "melt, quench and vibrations of the glass with PET-MAD, 6 runs (114 atoms): 1,868 to 2,656 s each on 4 vCPUs (AMD EPYC).", "r²SCAN relaxation of the glass in our DFT code, 6 runs (114 atoms): 169 to 753 s each on 16 vCPUs (AMD EPYC).", "levels of the glass in our DFT code, once with HSE06 and twice with dielectric-dependent PBE0, 6 runs (114 atoms): 479 to 889 s each on 16 vCPUs (AMD EPYC, Intel Xeon).", "melt and quench of the film with PET-MAD, 16 runs (135 atoms): 2,053 to 2,672 s each on 4 vCPUs (AMD EPYC).", "relaxation of the sheet on the film with PET-MAD and D3, 16 runs (171 atoms): 471 to 652 s each on 4 vCPUs (AMD EPYC).", "r²SCAN+rVV10 relaxation of the stack in our DFT code, 16 runs (171 atoms): 88 to 171 s each on 16 vCPUs (AMD EPYC, Intel Xeon)."]}